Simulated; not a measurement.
{"formula": "WO(AsO4)", "space_group": "C2/c", "property": "a calculation that gave no result", "of": {"calculation": "magnetocrystalline anisotropy", "settings": {"functional": "r2SCAN", "self-consistent": false}}, "method": {"name": "magnetocrystalline anisotropy, for the crystal as relaxed in r²SCAN+U (U = 3 eV on W)", "program": "dft"}, "notes": ["The remaining notes are on the crystal's structure and ground state.", "The gap in r²SCAN+U may be too narrow, but a U on Mo or W can also open a gap in a crystal that is really a metal.", "The magnetic orders were compared without spin–orbit coupling, which is strong on W, and can change which is lowest.", "r²SCAN+U can choose the wrong magnetic order, or give one to a crystal that really has none.", "A U can give moments to a compound with one d electron that really has none, as it does the metal SrVO₃, and VO₂, whose ions really pair."], "structure": {"cell": {"a": 7.655, "b": 7.488, "c": 7.416, "beta": 120.37}, "sites": [["W", "4a", 0, 0, 0], ["As", "4e", 0, 0.3862, 0.25], ["O", "4e", 0, 0.9478, 0.25], ["O", "8f", 0.0261, 0.259, 0.4499], ["O", "8f", 0.1996, 0.4749, 0.8403]], "relaxed_in": "r²SCAN+U (U = 3 eV on W)", "starting_structure": "a calculated one from the Alexandria database"}, "ground_state": {"method": "r²SCAN+U", "program": "dft", "energy_above_hull_meV_per_atom": 88, "magnetic_order": "antiferromagnetic"}, "notes_on_the_results": {"notes": ["The anisotropy is not settled, since second variation couldn't be solved, and self-consistent runs alone aren't made for an order of so low a symmetry. The finest k-mesh has 75 points, with a smearing of 0.05 eV."]}, "run_times": {"this_calculation": ["r²SCAN single point with force-theorem magnetic anisotropy, stopped by an error (14 atoms, 45 k-points, spin-polarised): 23 s on 16 vCPUs (AMD EPYC).", "r²SCAN single point (14 atoms, 45 k-points, spin-polarised): 38 s on 4 vCPUs (AMD EPYC).", "r²SCAN single point (14 atoms, 75 k-points, spin-polarised): 20 s on 16 vCPUs (AMD EPYC).", "pymatgen, Ewald sums of magnetic dipoles: 1 s on 4 vCPUs (AMD EPYC).", "Together these used 14 vCPU-minutes."]}}